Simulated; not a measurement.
{"formula": "Bi3SbTe6", "space_group": "R-3m", "property": "a dopant's or impurity's charge states, levels and formation energy", "of": {"defect": "interstitial Mn"}, "series": ["Guests between the atoms in Bi3SbTe6 (R-3m)", "Mn between the atoms in different crystals"], "results": {"r²SCAN+rVV10": {"method": {"name": "r²SCAN+rVV10 supercell at one k-point, searched from several starting structures in PBEsol, corrected for its size, and set against HSE06's band edges, with the energies of the states that are stable or nearly so from a larger supercell of 120 atoms at four k-points", "program": "VASP 6.6.1 for the supercells and the alignment of the band edges, and our DFT code for the host's permittivities, gap in HSE06 and competing phases, with our own scripts for the search, the relaxations and the size correction", "known_error": "As it's run here, against 10 measured levels of interstitials (all in Si or Ge), this method was 0.08 eV off on average, or 7% of the gap (18% at worst), where guessing mid-gap is 27% off. Any that it didn't find in the gap (2) count as at its edge. That passed our mark. For impurities of all sorts it missed our pass mark in Ge, since it lacked over a fifth of the levels and it often mistook the change from one guest to another: 29 levels were 24% of the gap off on average, and mostly too high. The tests of the method as it's run here weren't blind: the calculation, and our rules for which values count, were refined after results on those cases had been seen, though nothing was fitted to them. Formation energies were checked only for 8 interstitial 3d metals in Si, and were 0.43 eV (16%) from measured ones on average, and mostly too low.", "formation_energies": "They are VASP's, all lowered by 0.03 eV, which is our DFT code's difference from it on single points at a charge of +2, each with its own elements. That is because VASP's PAW files here are lighter."}, "values": {"host_band_gap_in_HSE06_eV": 0.7, "stable_charges": [2, 1], "further_charges_may_be_stable": true, "transition_levels": [{"charges": "+2/+1", "above_valence_band_eV": null, "below_conduction_band_eV": null}], "formation_energy_with_fermi_level_at_valence_band_top_eV": {"+2": 0.02, "+1": null}, "formation_energy_with_fermi_level_in_mid_gap_eV": 0.72, "growth_for_these_energies": {"favours_the_defect": "most", "chemical_potentials_from_elements_at_0_K_eV": {"Mn": -1.04}, "in_equilibrium_with": ["elemental Sb", "solid Sb₂Te₃ from the Materials Project", "solid MnTe from our own calculations"]}, "unpaired_electrons": {"+2": 5}}, "bader_charges": {"method": "Bader's partition of r²SCAN+rVV10's density in our DFT code, on VASP's structures and spins, in units of e. They are usually much smaller than formal charges.", "by_the_cell's_charge": {"+2": {"guest": 0.99, "nearest_neighbours": [{"element": "Sb", "count": 2, "mean_charge": 0.6, "in_the_perfect_crystal": 0.58}, {"element": "Te", "count": 6, "mean_charge": -0.49, "in_the_perfect_crystal": -0.39}]}}}, "second_code": {"method": "Our DFT code repeated the stable states in r²SCAN+rVV10 as single points on VASP's structures and spins, with its own PAW files and its own energies of the elements. It then searched each for a lower electronic state, with the spin free and the atoms held. The structures, the band edges, any change in a larger supercell and any hydrogen-like estimate are taken from the first calculation, so those aren't checked.", "formation_energy_from_the_elements_in_mid_gap": {"VASP_eV": -0.29, "dft_eV": -0.32, "difference_as_percent": -8.8}, "search_by_charge": {"+2": "It found no state more than 0.05 eV lower."}}}, "HSE06": {"method": {"name": "HSE06 supercell at one k-point, with the atoms relaxed from where r²SCAN+rVV10 left them after a search in PBEsol, and corrected for its size, with r²SCAN+rVV10's changes of energy in a larger supercell of 120 atoms at four k-points", "program": "Our DFT code, after the semilocal runs in VASP 6.6.1, with our own scripts for the search, the relaxations and the size correction", "known_error": "As it's run here, against 9 measured levels of interstitials (all in Si or Ge), this method was 0.13 eV off on average, or 12% of the gap (28% at worst), where guessing mid-gap is 26% off. Any that it didn't find in the gap (2) count as at its edge. That missed our pass mark, since it lacked over a fifth of the levels. It gave no value for 1 more. For impurities of all sorts it missed our pass mark in Ge, since it lacked over a fifth of the levels and it often mistook the change from one guest to another: 30 levels were 24% of the gap off on average, and mostly too high. The tests of the method as it's run here weren't blind: the calculation, and our rules for which values count, were refined after results on those cases had been seen, though nothing was fitted to them."}, "values": {"host_band_gap_eV": 0.72, "stable_charges": null, "transition_levels": [{"charges": "+2/+1", "above_valence_band_eV": null, "below_conduction_band_eV": null}, {"charges": "+1/0", "above_valence_band_eV": null, "below_conduction_band_eV": null}]}}, "DD-RSH-CAM": {"method": {"name": "DD-RSH-CAM supercell at one k-point, with the atoms relaxed from where r²SCAN+rVV10 left them after a search in PBEsol, and also from where the other hybrid did, and corrected for its size, with r²SCAN+rVV10's changes of energy in a larger supercell of 120 atoms at four k-points", "program": "Our DFT code, after the semilocal runs in VASP 6.6.1, with our own scripts for the search, the relaxations and the size correction", "known_error": "As it's run here, against 9 measured levels of interstitials (all in Si or Ge), this method was 0.23 eV off on average, or 20% of the gap (54% at worst), and mostly too high, where guessing mid-gap is 26% off. Any that it didn't find in the gap (2) count as at its edge. That missed our pass mark, since it lacked over a fifth of the levels. It gave no value for 1 more. For impurities of all sorts it missed our pass mark in Ge, since it lacked over a fifth of the levels and it often mistook the change from one guest to another: 30 levels were 23% of the gap off on average, and mostly too high. The tests of the method as it's run here weren't blind: the calculation, and our rules for which values count, were refined after results on those cases had been seen, though nothing was fitted to them."}, "values": {"host_band_gap_eV": 0.56, "stable_charges": null, "transition_levels": [{"charges": "+2/+1", "above_valence_band_eV": null, "below_conduction_band_eV": null}, {"charges": "+1/0", "above_valence_band_eV": null, "below_conduction_band_eV": null}]}}}, "agreement": "This defect has settled charges or levels only in r²SCAN+rVV10, so no other functional confirms them.", "formation_energy_from_the_elements_in_mid_gap": {"about": "The guest comes from its element at 0 K, and any atom that it replaces returns to its own, so no compound limits their chemical potentials. The Fermi level is in the middle of HSE06's gap, and each method has its own lowest charge there. The elements have r²SCAN's structures and magnetic orders in each method, but for weak moments and moves worth under 0.05 eV, and any change that r²SCAN found in a larger supercell is added in each. Unless it's noted otherwise, the r²SCAN and rev-vdW-DF2 values are VASP's, shifted by our DFT code's difference from it on single points in r²SCAN. The HSE06 value comes from the same code and supercells as its levels, with no dispersion forces. The rev-vdW-DF2 value comes from single points in VASP on r²SCAN's structures and spins, at each charge within 0.5 eV of the lowest in r²SCAN. HSE06's and rev-vdW-DF2's formation energies haven't been checked against measurements.", "r²SCAN+rVV10": {"program": "VASP, shifted towards our DFT code", "charge": 2, "energy_eV": -0.32}, "HSE06": {"no_value": "It isn't settled in this method."}, "rev-vdW-DF2": {"program": "VASP, shifted towards our DFT code", "charge": 2, "energy_eV": 0.49}, "agreement": {"on_the_sign": "they disagree", "spread_eV": 0.81, "spread_as_percent_of_the_mean_size": 200}}, "explaining_quantities": {"about": "These are for the first supercell, and the charges that came out stable, except those whose energy is only an estimate. Each functional relaxes from the last one's structure, and stops once it's predicted to gain under 8 meV more (16 in r²SCAN, after its first step), so distances may be a few hundredths of an Å off its own minimum, or still the last one's. One k-point can split bonds that should be equal, by as much as 6% for a soft centre in a narrow gap, and so a splitting of that size doesn't show a real distortion. A guest's move off its site may be false too. Orbitals are Kohn–Sham ones at the supercell's one k-point, which misses the band edges, and count from that functional's own valence-band top with no correction for the cell's charge, so they aren't transition levels. The nearest atoms needn't all be bonded.", "host_band_edges_on_r²SCAN+rVV10's_structure_with_the_mean_potentials_aligned": {"r²SCAN+rVV10": {"valence_band_top_eV": 0.0, "conduction_band_bottom_eV": 0.53}, "HSE06": {"valence_band_top_eV": -0.16, "conduction_band_bottom_eV": 0.54}}, "host_static_permittivity_in_r²SCAN_principal_values": [25.4, 127.7, 127.7], "r²SCAN+rVV10": {"moments_and_shares": "within VASP's atomic spheres", "by_charge": {"+2": {"nearest_atoms_Å": {"Te": [2.87, 2.87, 2.87, 2.87, 2.89, 2.89], "Sb": [3.39, 3.39]}, "largest_move_of_a_host_atom_Å": 0.21, "the_cell's_moment_μB": 5, "moment_on_the_guest_μB": 4.3, "highest_filled_orbital": {"eV": -0.34, "percent_on_the_guest": 6}, "lowest_empty_orbital": {"eV": 0.88, "percent_on_the_guest": 19}}}}, "HSE06": {"moments_and_shares": "Hirshfeld's and Voronoi's, in our DFT code", "by_charge": {"+2": {"is_settled": false, "nearest_atoms_Å": {"Te": [2.89, 2.89, 2.89, 2.89, 2.91, 2.91], "Sb": [3.4, 3.4]}, "largest_move_of_a_host_atom_Å": 0.21, "the_cell's_moment_μB": 5, "moment_on_the_guest_μB": 4.51, "highest_filled_orbital": {"eV": -0.34, "percent_on_the_guest": 2}, "lowest_empty_orbital": {"eV": 1.17, "percent_on_the_guest": 4}}}}, "DD-RSH-CAM": {"moments_and_shares": "Hirshfeld's and Voronoi's, in our DFT code", "by_charge": {"+2": {"is_settled": false, "nearest_atoms_Å": {"Te": [2.91, 2.91, 2.91, 2.91, 2.93, 2.93], "Sb": [3.4, 3.4]}, "largest_move_of_a_host_atom_Å": 0.22, "the_cell's_moment_μB": 5, "moment_on_the_guest_μB": 4.67, "highest_filled_orbital": {"eV": -0.4, "percent_on_the_guest": 1}, "lowest_empty_orbital": {"eV": 0.97, "percent_on_the_guest": 6}}}}}, "structure": {"host": {"relaxed_in": "r²SCAN+rVV10", "relaxed_by": "our DFT code", "cell": {"a": 8.738, "c": 31.27}, "sites": [["Bi", "18h", 0.1658, 0.8342, 0.7317], ["Sb", "6c", 0, 0, 0.3973], ["Te", "3a", 0, 0, 0], ["Te", "6c", 0, 0, 0.2124], ["Te", "9e", 0.5, 0, 0], ["Te", "18h", 0.162, 0.838, 0.5479]], "starting_structure": "an ordered model of a disordered alloy, made by putting other elements into a structure from the Materials Project or the Crystallography Open Database and relaxing it with the learned potential PET-OMat"}, "defect_in_r²SCAN+rVV10": {"supercell_vectors_Å": [[-4.369, -2.523, -10.423], [8.738, 5.045, -10.423], [0.0, -15.135, 0.0]], "the_16_nearest_atoms_from_the_guest_by_charge_Å": {"+2": [["Te", 0.01, -2.43, -1.52], ["Te", -0.01, 2.43, 1.52], ["Te", 2.1, -1.23, 1.52], ["Te", -2.1, 1.23, -1.52], ["Te", -2.12, -1.22, 1.54], ["Te", 2.12, 1.22, -1.54], ["Sb", -0.01, 0.0, 3.39], ["Sb", 0.01, 0.0, -3.39], ["Te", 0.01, -5.06, 1.41], ["Te", -4.37, 2.54, 1.41], ["Te", 4.38, -2.53, -1.41], ["Te", -0.01, 5.06, -1.41], ["Te", 4.39, 2.54, 1.37], ["Te", -4.39, -2.54, -1.37], ["Bi", -2.23, 3.79, 3.21], ["Bi", -2.16, 3.83, -3.21]]}}}, "notes": {"on all the methods": ["Charges from +3 to −3 were calculated, in a supercell of 60 atoms whose images lie 11.6 Å apart. There, at one mean-value k-point, away from Γ, VASP relaxed 145 defect structures with PBEsol, and then, with r²SCAN+rVV10, the best at each charge that the defect held. A relaxation stops, often at its first step in the second functional, once it is predicted to gain under 4 meV more in the first or 8 meV in the second (16 after its first step), and that gain is counted. One that runs out of steps may have up to 50 meV left. The size correction (after Kumagai and Oba) uses a static permittivity of 25 to 128 by axis. Of the structures in PBEsol, 72 began from random places, at charges of +2, +1 and 0. An earlier best structure at each such charge was also relaxed further in PBEsol, towards a tolerance of 0.2 meV. Where PBEsol left other forms near the best there, the lowest few were relaxed in r²SCAN+rVV10 too. Last, nine in PBEsol began from the best structure of a nearby charge. That stage, with its finds carried to nearby charges, lowered the first supercell's own state by 0.06 eV at +1.", "Only its likeliest places and some random ones were calculated, so a lower one may have been missed.", "A guest that takes a host atom's site, and leaves that atom between the others, can count as this defect too, but the search often misses such forms. The values aren't compared with those of the two as separate defects, which may cost less.", "Only the nearest neighbours are listed, so longer bonds may be left out.", "Every value leaves out spin–orbit coupling, which in r²SCAN+rVV10 narrows the host's gap by 0.46 eV (84%).", "The host was relaxed with its symmetry kept. On a coarser k-mesh that both codes took, VASP's gap with the supercell's PAW files differs from our DFT code's in HSE06 by −0.063 eV (−9.0%), and in DD-RSH-CAM by −0.051 eV (−9.0%). The conduction-band bottom is set by our DFT code's gap, so depths below it from VASP's cells would change by as much against VASP's own.", "DD-RSH-CAM's share of exact exchange comes from the electronic permittivity in r²SCAN, and wasn't made self-consistent. Fitted to the screening in the random-phase approximation on r²SCAN's bands, its inverse range is 1.16 Å⁻¹.", "Spin–orbit coupling closes the host's gap in r²SCAN, or nearly does, and may invert its bands, so that gap's change may understate how far the edges move.", "The search can still miss a lower structure. In 91 settled defects of a random sample, twelve further random starting structures at each charge that they held lowered the least energy at some Fermi level by over 0.1 eV in 11, in r²SCAN's first supercell. The median of those falls was 0.4 eV (17% of the gap), and the largest 1.9 eV. Counting unstable charges too, 27 of 424 states fell by over 0.1 eV. This record's search had one more round than was tested there, and how often that still misses a structure wasn't measured.", "At a charge of +1, the search's last stage replaced its earlier state, for a gain of under 0.5 eV. That earlier state could still be the lower in a larger supercell or a hybrid.", "To scale any error here, 0.1 eV is 14% of this crystal's gap in HSE06. The tests and other runs of ours that the methods' notes cite mostly used earlier builds of the programs."], "on r²SCAN+rVV10": ["At a charge of −3, HSE06's search found another spin lower, by up to 2.37 eV. That may not have been run or counted in r²SCAN, so its energy there may be too high, and a level wrong or missing.", "Aligned by the mean electrostatic potential, HSE06's valence-band top lies 0.16 eV below r²SCAN+rVV10's, and its conduction-band bottom level with r²SCAN+rVV10's, whose gap is 0.53 eV with the supercell's settings. Unless it is said below, a deep level stays put while those edges move, so its depth changes by that edge's shift.", "With r²SCAN+rVV10, VASP also relaxed the states that are stable or nearly so in a larger supercell, of 120 atoms whose images lie 16.9 Å apart, and corrected them likewise. That changed their energies by 0.00 eV at +2 and +0.04 eV at +1. In that cell they and the perfect crystal were last relaxed with four k-points in place of one, which by itself changed their energies by up to 0.01 eV. The results include those changes, while the structures are the first cell's. Any other charge takes the change of the nearest one that was repeated. Counting from the valence-band top, the first cell alone gave (+2/+1) not settled; (+1/0) not settled.", "The level (+2/+1) isn't given: a further electron may well be held like the one before it, but this method can't show how deeply. It isn't known whether the defect can turn negative.", "At a charge of +2, with five unpaired electrons and 93% of the atoms' spin on one Mn, it has 6 Te at 2.88 Å and 2 Sb at 3.39 Å.", "These energies put the crystal 1 meV per atom above its competing phases of other formulas, which is within the functional's error, so it is taken as level with them, which narrows the chemical potentials' range or fixes them. From its element at 0 K, whatever else that would form, it costs 1.04 eV less.", "Where Mn has a partly filled d or f shell, its levels are less sure, since r²SCAN misplaces such a shell.", "These further numbers aren't settled. By r²SCAN+rVV10's own states, at +3, +2, +1, 0, −1, −2 and −3, (+2/+1) lies 0.19 eV inside the conduction band, and (+1/0) lies 0.29 eV inside the conduction band. A carrier in a wide orbital is counted from its band edge there, and moves with it from r²SCAN to HSE06. The energy of so spread an electron depends on the cell. At its one k-point, the perfect crystal's lowest empty level lies 0.44 eV above the conduction-band bottom.", "Whether a charge more negative than +1 is stable isn't known, since that turns on an energy that this method can't give.", "These numbers aren't settled, and are only for information. With the Fermi level at the valence-band top, the formation energy came out at 0.71 eV or less at a charge of +1, 1.41 eV or less at 0, 3.02 eV at −1, 4.09 eV at −2 and 6.03 eV at −3. A bound isn't a run's energy, but that of the next charge with a weakly bound carrier added.", "The chemical potentials rest on energies at 0 K in r²SCAN+rVV10, by our DFT code, of the elements, the host and any competing phases, each relaxed within its symmetry and searched for lower magnetic states in small cells. Those phases were picked from lists of known and predicted crystals by earlier calculations and learned potentials' estimates, so one may have been missed. Unmeasured cells that seem to be only the host with a little of the guest weren't counted."], "on HSE06": ["Our DFT code then relaxed the perfect cell and eight of the defect's structures in HSE06, on the same lattice but without dispersion forces. The perfect cell's atoms moved by up to 0.04 Å, which gained 0.05 eV, and the defect's structures were given the same moves beforehand. The valence-band top and the gap of 0.72 eV are HSE06's by our DFT code for the crystal's own cell, whose atoms were relaxed likewise, but on a k-mesh and with its symmetry kept. That widened the gap by 0.02 eV.", "At each structure's end our DFT code searched for a lower electronic state, with the net spin free. The atoms were held in that search, so it can miss a state that is lower only once they have moved. At a charge of −3 the state that counts is that search's, with two unpaired electrons, and lies 2.37 eV below the state with no net spin from which the search began, which is part of its gain on relaxing.", "With r²SCAN+rVV10, VASP also relaxed the states that are stable or nearly so in a larger supercell, of 120 atoms whose images lie 16.9 Å apart, and corrected them likewise. That changed their energies by 0.00 eV at +2 and +0.04 eV at +1. In that cell they and the perfect crystal were last relaxed with four k-points in place of one, which by itself changed their energies by up to 0.01 eV. HSE06 wasn't run in that cell, and its energies at those charges are given the same changes. Any other charge takes the change of the nearest one that was repeated.", "As the Fermi level rises through the gap, the defect's charge seems to go from +2 to +1, then 0. (+2/+1) isn't settled: at a charge of +1, a further electron may well be held like the one before it, but this method can't show by how much. (+1/0) isn't settled: at a charge of +1, a further electron may well be held like the one before it, but this method can't show by how much. It isn't known whether the defect can turn negative.", "Counting from the valence-band top, the study from r²SCAN+rVV10's energies, in HSE06's gap of 0.70 eV on r²SCAN's structure, has (+2/+1) not settled; (+1/0) not settled. Not all of that study's levels are settled.", "At a charge of +2, with five unpaired electrons and 90% of the atoms' spin on one Mn, it has 6 Te at 2.90 Å and 2 Sb at 3.40 Å.", "In HSE06 some of the charge is in a band at a charge of −2, so that state is left out.", "The defect's own relaxation in HSE06 gained 0.01 eV at +2, 0.02 eV at +1, 0.05 eV at 0, 0.14 eV at −1 and 2.53 eV at −3.", "Where Mn has a partly filled d or f shell, its levels are less sure, since its starting structures and spins come from semilocal functionals, and a hybrid too can misplace such a shell.", "These further numbers aren't settled. By HSE06's own states, at +2, +1, 0, −1, −2 and −3, (+1/0) lies 0.33 eV inside the conduction band, and (+2/+1) lies 0.37 eV inside the conduction band. The energy of so spread an electron depends on the cell. At its one k-point, the perfect crystal's lowest empty level lies 0.51 eV above the conduction-band bottom, and the electron gains up to 0.06 eV by exchange with itself."], "on DD-RSH-CAM": ["Our DFT code then relaxed the perfect cell and nine of the defect's structures in DD-RSH-CAM, on the same lattice but without dispersion forces. The perfect cell's atoms moved by up to 0.02 Å, which gained 0.01 eV, and the defect's structures were given the same moves beforehand. The valence-band top and the gap of 0.56 eV are DD-RSH-CAM's by our DFT code for the crystal's own cell, whose atoms were relaxed likewise, but on a k-mesh and with its symmetry kept. That hardly changed the gap. DD-RSH-CAM's share of exact exchange falls from 100% at short range to 4% at long range, which is the inverse of the crystal's electronic permittivity, and is half way between at 0.4 Å.", "At each structure's end our DFT code searched for a lower electronic state, with the net spin free. The atoms were held in that search, so it can miss a state that is lower only once they have moved. At a charge of −3 the state that counts is that search's, with four unpaired electrons, and lies 4.67 eV below the state with no net spin from which the search began, which is part of its gain on relaxing.", "At a charge of +1 the defect was also relaxed from the structure and spin that it has in HSE06, which gave no clearly lower state that it holds tightly.", "With r²SCAN+rVV10, VASP also relaxed the states that are stable or nearly so in a larger supercell, of 120 atoms whose images lie 16.9 Å apart, and corrected them likewise. That changed their energies by 0.00 eV at +2 and +0.04 eV at +1. In that cell they and the perfect crystal were last relaxed with four k-points in place of one, which by itself changed their energies by up to 0.01 eV. DD-RSH-CAM wasn't run in that cell, and its energies at those charges are given the same changes. Any other charge takes the change of the nearest one that was repeated.", "As the Fermi level rises through the gap, the defect's charge seems to go from +2 to +1, then 0. (+2/+1) isn't settled: at a charge of +1, a further electron may well be held like the one before it, but this method can't show by how much. (+1/0) isn't settled: at a charge of +1, a further electron may well be held like the one before it, but this method can't show by how much. It isn't known whether the defect can turn negative.", "Counting from the valence-band top, the study from r²SCAN+rVV10's energies, in HSE06's gap of 0.7 eV, has (+2/+1) not settled; (+1/0) not settled. Not all of that study's levels are settled.", "At a charge of +2, with five unpaired electrons and 93% of the atoms' spin on one Mn, it has 6 Te at 2.92 Å and 2 Sb at 3.40 Å.", "In DD-RSH-CAM some of the charge is in a band at a charge of −1 and −2, so those are left out.", "The defect's own relaxation in DD-RSH-CAM gained 0.05 eV at +2, 0.25 eV at +1, 0.32 eV at 0 and 5.35 eV at −3.", "Where Mn has a partly filled d or f shell, its levels are less sure, since its starting structures and spins come from semilocal functionals, and a hybrid too can misplace such a shell.", "These further numbers aren't settled. Another state at a charge of 0 isn't counted, since some of the charge is in a band. If it is counted, then by DD-RSH-CAM's own states, at +2, +1, 0, −1, −2 and −3, (+1/0) lies 0.28 eV inside the conduction band, and (+2/+1) lies 0.38 eV inside the conduction band. The energy of so spread an electron depends on the cell. At its one k-point, the perfect crystal's lowest empty level lies 0.51 eV above the conduction-band bottom, and the electron gains up to 0.06 eV by exchange with itself."]}, "run_times": ["HSE06 single point, with a search for lower states, in our DFT code (60 atoms): 654 s on 8 vCPUs (Intel Xeon).", "HSE06 relaxation, with a search for lower states, in our DFT code, 10 runs (60 to 61 atoms): 765 to 15,456 s each on 8 vCPUs (AMD EPYC, Intel Xeon).", "HSE06 band edges of the host in our DFT code, 2 runs (20 atoms): 47 to 67 s each on 16 vCPUs (AMD EPYC, Intel Xeon).", "HSE06 relaxation of the host's own cell in our DFT code (20 atoms): 63 s on 8 vCPUs (AMD EPYC).", "DD-RSH-CAM single point, with a search for lower states, in our DFT code (60 atoms): 942 s on 8 vCPUs (Intel Xeon).", "DD-RSH-CAM relaxation, with a search for lower states, in our DFT code, 11 runs (60 to 61 atoms): 1,031 to 10,538 s each on 8 vCPUs (AMD EPYC, Intel Xeon).", "DD-RSH-CAM band edges of the host in our DFT code, 2 runs (20 atoms): 55 to 75 s each on 16 vCPUs (AMD EPYC, Intel Xeon).", "DD-RSH-CAM relaxation of the host's own cell in our DFT code (20 atoms): 223 s on 8 vCPUs (Intel Xeon).", "HSE06 single point of a reference in our DFT code (29 atoms): 716 s on 8 vCPUs (AMD EPYC).", "r²SCAN+rVV10 single point, with a search for lower states, in our DFT code, 2 runs (60 to 61 atoms): 134 to 177 s each on 8 vCPUs (AMD EPYC, Intel Xeon).", "r²SCAN+rVV10 single point of a reference in our DFT code (29 atoms): 79 s on 8 vCPUs (AMD EPYC)."]}